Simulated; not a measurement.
{"formula": "La3Cu3Bi4", "space_group": "I-43d", "property": "electric field gradients and quadrupole couplings", "method": {"name": "r²SCAN+rVV10", "program": "dft", "known_error": "In our tests on 74 crystals, 83 quadrupole couplings of various elements lay typically 10% from the measured ones, and within 25% four times in five, though small ones can be far off."}, "notes": ["The gradients are for atoms at rest. Vzz is the tensor's principal value of largest size. A coupling is the size of eQVzz/h, for the isotope's tabulated quadrupole moment Q (Stone, IAEA, INDC(NDS)-0833, 2021, and for Bi arXiv:2503.19488). The gradients are calculated with harder PAW data than usual, which can change the gradients at elements other than Bi by about a tenth.", "Spin–orbit coupling is left out, which can move the gradients at and beside Bi. In our tests it moved some heavy elements' by next to nothing, and Bi's in Bi₂Se₃ by over half.", "The remaining notes are on the crystal's structure and ground state.", "The ground state's band edges weren't searched for again with spin–orbit coupling, so its gap with that may be too wide. The ground state's two gaps alone don't show whether spin–orbit coupling has inverted the bands.", "With spin–orbit coupling a gap in r²SCAN+rVV10 is usually too narrow, unless the bands are inverted, so it needn't be nearer the real one than the gap without."], "caution": "The crystal's structure or ground state is in some doubt; see the notes after the results.", "structure": {"cell": {"a": 10.024}, "sites": [["La", "12a", 0.375, 0, 0.25], ["Cu", "12b", 0.875, 0, 0.25], ["Bi", "16c", 0.0805, 0.0805, 0.0805]], "relaxed_in": "r²SCAN+rVV10", "starting_structure": "a calculated one from the Materials Project"}, "values": {"sites": {"La": {"Vzz_1e21_V_per_m2": 4.32, "asymmetry": 0.0, "isotope": "139La", "quadrupole_coupling_size_MHz": 21.5, "highest_NQR_line_MHz": 4.62}, "Cu": {"Vzz_1e21_V_per_m2": -0.71, "asymmetry": 0.0, "isotope": "63Cu", "quadrupole_coupling_size_MHz": 3.79, "highest_NQR_line_MHz": 1.89}, "Bi": {"Vzz_1e21_V_per_m2": -40.0, "asymmetry": 0.0, "Vzz_axis": "along ⟨111⟩", "isotope": "209Bi", "quadrupole_coupling_size_MHz": 408, "highest_NQR_line_MHz": 68.0}}}, "ground_state": {"method": "r²SCAN+rVV10", "program": "dft", "energy_above_hull_meV_per_atom": 8, "magnetic_order": "none"}, "notes_on_the_results": {"notes": ["Among the atoms of Bi, Vzz lies along 4 different directions.", "By Löwdin's projections, Bi's p orbital along the axis of Vzz holds 1.33 electrons, and the two across it 1.21 each on average. These counts move charge from anions to cations, so they compare only between sites with like neighbours, and to about 0.03 electron. In our tests an imbalance of under 0.2 electron followed the gradient poorly.", "The remaining notes are on the crystal's structure and ground state.", "In r²SCAN+rVV10, a gap as narrow as this crystal's is often half the real one, or less."]}, "run_times": {"this_property": ["r²SCAN+rVV10 single point with electric field gradients (20 atoms, 5×5×5 k-mesh, 800 eV cutoff): 2.4 min on 4 vCPUs (AMD EPYC).", "r²SCAN+rVV10 single point (20 atoms, 5×5×5 k-mesh): 44 s on 4 vCPUs (AMD EPYC).", "Together these used 12 vCPU-minutes."]}}